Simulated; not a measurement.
{"formula": "Zn3Te2Se", "space_group": "Cc", "property": "point defect", "of": {"defect": "Li on Zn's site", "site": ["Zn", "4a", 0, 0.0751, 0]}, "method": {"name": "r²SCAN+rVV10 supercell at one k-point, searched from several starting structures in PBEsol, corrected for its size, and set against HSE06's band edges", "program": "VASP 6.6.1, with our DFT code for the band edges and the permittivity, and pydefect 0.10.1 for the correction", "known_error": "Twenty-four acceptors' levels were 0.26 eV from measured ones on average, and mostly too deep; formation energies were 0.5 eV off for Schottky and Frenkel pairs, nearly all in halides, and a like calculation of neutral oxygen vacancies was 0.8 eV off."}, "notes": ["Only the nearest neighbours are listed, so longer bonds may be left out.", "The remaining notes are on the crystal's structure and ground state.", "The gap in r²SCAN+rVV10 is typically 20 to 30% too narrow, by our tests.", "With spin–orbit coupling a gap in r²SCAN+rVV10 is usually too narrow, so it needn't be nearer the real one than the gap without."], "structure": {"cell": {"a": 7.269, "b": 12.589, "c": 7.265, "beta": 109.43}, "sites": [["Zn", "4a", 0, 0.0751, 0], ["Zn", "4a", 0.0044, 0.2396, 0.5187], ["Zn", "4a", 0.0268, 0.4165, 0.0199], ["Te", "4a", 0.3847, 0.0846, 0.1374], ["Te", "4a", 0.3854, 0.253, 0.6371], ["Se", "4a", 0.3853, 0.42, 0.1382]], "relaxed_in": "r²SCAN+rVV10", "starting_structure": "a calculated one from the Alexandria database"}, "values": {"host_band_gap_eV": 2.23, "stable_charges": [0, -1], "transition_levels": [{"charges": "0/-1", "above_valence_band_eV": 0.06, "below_conduction_band_eV": 2.17, "kind": "shallow acceptor"}], "formation_energy_with_fermi_level_at_valence_band_top_eV": {"0": 0.95, "-1": 1.01}, "formation_energy_with_fermi_level_in_mid_gap_eV": -0.11, "growth_for_these_energies": {"favours_the_defect": "most", "chemical_potentials_from_elements_at_0_K_eV": {"Li": -1.84, "Zn": -1.07}, "in_equilibrium_with": ["the phases into which the crystal would decompose, in its place", "elemental Te", "solid ZnSe from the Materials Project", "solid ZnTe from the Materials Project", "solid Li₂Se from the Materials Project"]}}, "ground_state": {"method": "r²SCAN+rVV10", "program": "our DFT code", "energy_above_hull_meV_per_atom": 13, "magnetic_order": "none"}, "notes_on_the_results": {"notes": ["Charges from +1 to −1 were calculated, in a supercell of 48 atoms whose images lie 11.1 Å apart. There, at one mean-value k-point, away from Γ, VASP relaxed ten defect structures with PBEsol, and then, with r²SCAN+rVV10, the best at each charge that the defect held. A relaxation stops, often at its first step in the second functional, once it is predicted to gain under 4 meV more in the first or 8 meV in the second, and that gain is counted. One that runs out of steps may have up to 50 meV left. The size correction (after Kumagai and Oba) uses a static permittivity of 10.1 to 10.2 by axis. Of three sites it is on the one that is lowest at a charge of −1, by 0.13 and 0.17 eV in PBEsol. Its other charges were started only there, and on another site its levels may differ.", "Aligned by the mean electrostatic potential, HSE06's valence-band top lies 0.27 eV below r²SCAN+rVV10's, and its conduction-band bottom 0.24 eV above r²SCAN+rVV10's, whose gap is 1.72 eV with the supercell's settings. These values leave out spin–orbit coupling, which narrows the ground state's gap by 0.21 eV. Unless it is said below, a deep level stays put while those edges move, so its depth changes by that edge's shift.", "The level (0/−1) is shallow: no deeper state of its hole was found by a search that began in PBEsol, and a hydrogen-like model with a calculated band mass of 0.41 free-electron masses binds it by roughly 0.055 eV.", "At a charge of −1, it has 2 Se at 2.48 Å and 2 Te at 2.69 Å, where Zn had 2 Se at 2.47 Å and 2 Te at 2.64 Å.", "These energies put the crystal 13 meV per atom above its competing phases of other formulas, which is within the functional's error, so it is taken as level with them, which narrows the chemical potentials' range or fixes them.", "With the Fermi level less than 1.22 eV below the conduction-band bottom its energy is below zero, so it would form until it had pushed the Fermi level back."]}, "run_times": {"this_property": ["Our DFT code, r²SCAN single point, 2 runs (12 atoms): 22 s (5×5×5 k-mesh) and 29 s (36 k-points) on 4 vCPUs.", "Our DFT code, r²SCAN single point with band energies, 2 runs (12 atoms, 36 k-points): 11 s (bands at 83 k-points) and 11 s (bands at 19 k-points) on 16 vCPUs (AMD EPYC).", "Our DFT code, r²SCAN single point with band energies (12 atoms, 4×4×4 k-mesh, bands at 4 k-points): 25 s on 4 vCPUs (AMD EPYC).", "Our DFT code, HSE06 single point with band energies (12 atoms, 36 k-points, bands at 2 k-points): 2.5 min on 16 vCPUs (AMD EPYC).", "Our DFT code, r²SCAN DFPT Γ-point phonons, permittivity and Born charges with their ground state (12 atoms, 60 k-points, 5×5×5 k-mesh for the density and further k-points of its own for the field's response): 3.7 min on 16 vCPUs (AMD EPYC).", "pydefect, finite-size charge corrections, 9 runs: 1 to 2 s each on 4 vCPUs (AMD EPYC), summing to 14 s.", "Its runs, timed or not, include those on the perfect crystal, and any on an element, but not those behind its hull of competing phases."]}}